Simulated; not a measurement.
{"reaction": "Sn(NHMe)4 → Sn(NHMe)3 + NHMe", "what": "Loss of NHMe from tetrakis(methylamido)tin as a radical, in the gas", "ligands": {"NHMe": "methylamido"}, "about": "Each species is calculated as one uncharged molecule in vacuum, in its lowest form found, whatever its form in a real solid, liquid or vapour. Molecules are chosen to fill series, and some have never been made.", "series": ["Loss of NHMe from M(NHMe)4 as a radical, in the gas", "Loss of X from SnX4 as a radical, in the gas", "Loss of NHMe from Sn(NHMe)Z3 as a radical, in the gas"], "method": {"program": "The DFT code, in Gaussian basis sets, with all electrons and scalar relativity (X2C).", "structures": "Shapes, conformers and spins were searched with the learned potential OrbMol-v2. The lowest few of each spin were then relaxed in PBE0-D3(BJ), which also gave the harmonic vibrations. That used x2c-TZVPPall on C and H, and the energies' basis on other atoms.", "energies": "Single points on those structures, each with a search for lower electronic states, in x2c-TZVPPall (quadruple zeta from K on) with added diffuse functions, and with no counterpoise correction. Open shells are unrestricted, and so is a singlet where that lowers it. Each species has the spin that is lowest in ωB97M-V, which is the main method. ωB97M(2) is a double hybrid.", "CCSD(T)": "On restricted Hartree–Fock orbitals, in x2c-TZVPPall, plus MP2's change on going to x2c-QZVPPall with added diffuse functions. Hf to Hg instead have cc-pwCVTZ-PP and cc-pwCVQZ-PP, with core potentials. The valence is correlated, with any shells just under it, and the rest is frozen. It isn't extrapolated to a complete basis.", "thermal_terms": "An ideal gas at 1 bar, of rigid rotors with PBE0-D3(BJ)'s unscaled harmonic vibrations. The entropy of modes under about 100 cm⁻¹ is damped by Grimme's formula. Only one conformer counts, so entropies and free energies of floppy molecules are rough. All the methods share these terms, and the spin–orbit shift.", "charges_and_bond_orders": "Intrinsic charges and spin populations come from the DFT code's own form of intrinsic atomic orbitals, and bond orders are Wiberg–Mayer indices in similar orbitals.", "spin_orbit_coupling": "Its shift is that of self-consistent two-component PBE0, in a triple-zeta basis with spin–orbit core potentials on heavy atoms. A light degenerate radical has its first-order lowering instead, and a free F, Cl or Br atom has its hydride's shift plus that lowering (an atom's from the DFT code's built-in PBE atom)."}, "check_against_measurements": "This reaction counts as unchecked, as the check had too few cases like it. On 36 measured main-group bond enthalpies (nearly all to H, halogens or alkyls, and none of them to Ga or In), ωB97M-V is off by a mean of 10 kJ/mol (3.1%), and passes the marks that were set beforehand.", "check_of_the_search": "Of 139 random reactions that were searched again, with 2.5 times the effort and other random starts, 0 of 263 species and 2 of 32 saddles came out over 4 kJ/mol lower. The largest fall in a barrier was 41 kJ/mol (13%). The reaction enthalpies moved by a mean of 0.1 kJ/mol (0.04%). That leaves out 1 whose repeat hadn't ended.", "products_less_reactants": {"enthalpy_at_298_K_kJ_per_mol": {"ωB97M-V": 268.4, "PBE0-D3(BJ)": 245.6, "r²SCAN-D4": 221.8, "ωB97M(2)": 275.9, "CCSD(T)": 273.9}, "agreement": "The 5 values agree on its sign. They span 54 kJ/mol, or 20% of ωB97M-V's.", "its_parts_kJ_per_mol": {"ωB97M-V electronic energy": 282.3, "spin–orbit shift": -0.2, "PBE0-D3(BJ) zero-point energy": -15.1, "heating to 298 K": 1.4}, "PBE0-D3(BJ)_entropy_at_298_K_J_per_mol_K": 182, "ωB97M-V_Gibbs_energy_at_1_bar_kJ_per_mol": {"298 K": 214, "500 K": 176, "700 K": 138}, "D3(BJ)_dispersion's_part_of_PBE0's_value_kJ_per_mol": 11.7}, "the_broken_bond_in_PBE0-D3(BJ)": {"ligand": "NHMe", "distances_Å": {"Sn–N": 2.019}, "bond_order": 0.8, "relaxed_force_constant_N_per_m": 264, "ligand's_intrinsic_charge_e": -0.38, "ligand's_Bader_charge_e": -0.54, "electronic_energy_to_part_the_unrelaxed_fragments_kJ_per_mol": 292, "their_relaxation_afterwards_kJ_per_mol": {"the rest": -30, "the ligand": -4}}, "ceilings_on_the_rate": {"method": "A rough ceiling, as no path was searched: the equilibrium constant, times the rate at which the two products would rejoin if every collision of hard spheres 5 Å across did so, and at most kT/h. A barrier to rejoining, a change of spin or the need to line up makes the real rate lower, perhaps by powers of ten. It's the forward rate alone, in the high-pressure limit, so a small molecule at a reactor's pressure can be far slower, and a surface far faster. The rates aren't checked against measurements, and an error of 10 kJ/mol changes one 8-fold at 300 °C. The methods share their entropies, whose error can be tenfold too, and isn't in the spread.", "200 °C": {"log10_of_the_rate_per_s": {"ωB97M-V": -10.1, "PBE0-D3(BJ)": -7.6, "r²SCAN-D4": -4.9, "ωB97M(2)": -10.9, "CCSD(T)": -10.7}, "spread_across_methods_in_powers_of_ten": 6.0, "in_ωB97M-V": {"set_by": "the products' parting", "ΔH_kJ_per_mol": 267, "log10_of_the_prefactor_of_exp(−ΔH/RT)_per_s": 19.4}}, "300 °C": {"log10_of_the_rate_per_s": {"ωB97M-V": -4.9, "PBE0-D3(BJ)": -2.8, "r²SCAN-D4": -0.7, "ωB97M(2)": -5.6, "CCSD(T)": -5.4}, "spread_across_methods_in_powers_of_ten": 4.9, "in_ωB97M-V": {"set_by": "the products' parting", "ΔH_kJ_per_mol": 266, "log10_of_the_prefactor_of_exp(−ΔH/RT)_per_s": 19.3}}, "400 °C": {"log10_of_the_rate_per_s": {"ωB97M-V": -1.3, "PBE0-D3(BJ)": 0.5, "r²SCAN-D4": 2.3, "ωB97M(2)": -1.9, "CCSD(T)": -1.7}, "spread_across_methods_in_powers_of_ten": 4.2, "in_ωB97M-V": {"set_by": "the products' parting", "ΔH_kJ_per_mol": 265, "log10_of_the_prefactor_of_exp(−ΔH/RT)_per_s": 19.3}}}, "species": [{"species": "Sn(NHMe)4", "name": "tetrakis(methylamido)tin", "formula": "C4H16N4Sn", "spin": "singlet", "starts_relaxed": {"by the learned potential": 40, "by DFT, until clearly higher": 3}, "in_PBE0-D3(BJ)": {"bonds_to_the_centre": [{"ligand": "NHMe", "count": 4, "distances_Å": {"Sn–N": 2.019}, "bond_order": 0.8, "relaxed_force_constant_N_per_m": 264, "ligand's_intrinsic_charge_e": -0.38}], "angles_degrees": {"N–Sn–N": [103, 124]}, "centre's_charge_e": {"intrinsic": 1.51, "Bader": 2.17}, "dipole_moment_D": 0.0, "highest_filled_level_eV": -6.18, "orbital_gap_eV": 5.69, "zero_point_energy_kJ_per_mol": 565.6, "entropy_at_298_K_J_per_mol_K": 513, "strongest_harmonic_infrared_bands_[cm⁻¹,km/mol]": [[493, 342], [604, 111], [1113, 409], [2988, 426], [3050, 166]], "atoms_Å": "Sn 0.000 0.000 0.000; C 0.777 -1.652 -2.413; N 0.559 -1.676 -0.978; H 0.712 -2.661 -2.831; H -0.005 -1.057 -2.891; H 1.741 -1.226 -2.720; H 1.268 -2.207 -0.495; C 2.423 1.634 0.786; N 1.136 1.666 0.117; H 3.236 1.200 0.189; H 2.344 1.043 1.701; H 2.729 2.642 1.081; H 1.166 2.195 -0.742; C -0.500 0.294 2.970; N -0.094 -0.620 1.919; H -0.037 1.270 2.805; H -0.156 -0.062 3.946; H -1.584 0.457 3.039; H -0.509 -1.534 2.029; C -2.698 -0.276 -1.342; N -1.601 0.630 -1.057; H -3.283 0.081 -2.196; H -3.392 -0.429 -0.505; H -2.301 -1.257 -1.615; H -1.926 1.547 -0.788"}}, {"species": "Sn(NHMe)3", "name": "tris(methylamido)tin", "formula": "C3H12N3Sn", "spin": "doublet", "⟨S²⟩_in_ωB97M-V": 0.762, "starts_relaxed": {"by the learned potential": 32, "by DFT, until clearly higher": 3}, "in_PBE0-D3(BJ)": {"bonds_to_the_centre": [{"ligand": "NHMe", "count": 3, "distances_Å": {"Sn–N": 2.058}, "bond_order": 0.87, "relaxed_force_constant_N_per_m": 210, "ligand's_intrinsic_charge_e": -0.32}], "angles_degrees": {"N–Sn–N": [102]}, "centre's_charge_e": {"intrinsic": 0.96, "Bader": 1.43}, "centre's_intrinsic_spin_population": 0.41, "dipole_moment_D": 1.22, "highest_filled_level_eV": -5.22, "orbital_gap_eV": 2.44, "zero_point_energy_kJ_per_mol": 422.0, "entropy_at_298_K_J_per_mol_K": 450, "strongest_harmonic_infrared_bands_[cm⁻¹,km/mol]": [[464, 112], [618, 77], [1104, 219], [2987, 376], [3046, 95]], "atoms_Å": "Sn 0.000 0.000 0.000; C 1.268 -2.330 -1.523; N 0.571 -1.953 -0.307; H 1.215 -3.415 -1.665; H 0.778 -1.862 -2.378; H 2.329 -2.050 -1.549; H 1.008 -2.372 0.504; C -1.537 1.403 -2.243; N -0.345 0.638 -1.926; H -1.501 2.456 -1.936; H -2.399 0.943 -1.757; H -1.718 1.384 -3.324; H 0.472 1.045 -2.362; C -2.278 -1.422 1.463; N -1.917 -0.235 0.710; H -1.873 -2.302 0.961; H -3.368 -1.531 1.493; H -1.920 -1.434 2.501; H -2.281 0.598 1.153"}}, {"species": "NHMe", "name": "methylaminyl radical", "formula": "CH4N", "smiles": "C[NH]", "spin": "doublet", "⟨S²⟩_in_ωB97M-V": 0.754}], "run_times": ["search over shapes, conformers and spins, with the learned potential OrbMol-v2, 3 runs (6 to 25 atoms): 15 to 342 s each on 4 vCPUs (AMD EPYC).", "PBE0-D3(BJ) relaxations and vibrations, in the DFT code, 2 runs (19 to 25 atoms): 524 to 646 s each on 8 vCPUs (AMD EPYC).", "single points in four functionals, with PBE0's charges and bond orders, in the DFT code, 2 runs (19 to 25 atoms): 120 to 266 s each on 8 vCPUs (AMD EPYC).", "PBE0-D3(BJ) relaxations and vibrations, in the DFT code (6 atoms): 23 s on 4 vCPUs (AMD EPYC).", "single points in four functionals, with PBE0's charges and bond orders, in the DFT code (6 atoms): 20 s on 4 vCPUs (AMD EPYC).", "PBE0 single points without and with spin–orbit coupling, in the DFT code, 2 runs (19 to 25 atoms): 30 to 171 s each on 8 vCPUs (AMD EPYC).", "CCSD(T) in a triple-zeta basis, and MP2 in a quadruple-zeta one, in the DFT code (25 atoms): 27 s on one H200.", "CCSD(T) in a triple-zeta basis, and MP2 in a quadruple-zeta one, in the DFT code, in which at least one calculation stopped for want of memory (19 atoms): 216 s on 16 vCPUs (AMD EPYC).", "CCSD(T) in a triple-zeta basis, and MP2 in a quadruple-zeta one, in the DFT code (19 atoms): 1,268 s on 32 vCPUs (AMD EPYC).", "PBE0 single points without and with spin–orbit coupling, in the DFT code (6 atoms): 8 s on 4 vCPUs (AMD EPYC).", "CCSD(T) in a triple-zeta basis, and MP2 in a quadruple-zeta one, in the DFT code (6 atoms): 11 s on 4 vCPUs (AMD EPYC).", "PBE0-D3(BJ) single points of the two unrelaxed fragments, in the DFT code (19 atoms): 12 s on 8 vCPUs (AMD EPYC)."]}